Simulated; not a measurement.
{"what": "The passage of one H atom through graphene with a divacancy rebuilt as three pentagons and three heptagons.", "series": ["Non-metal atoms through graphene with a divacancy rebuilt as three pentagons and three heptagons (the atom changes)", "H atoms through openings in graphene (the opening changes)"], "method": "Plane-wave PAW DFT in VASP 6.6.1, with Gaussian smearing of 0.05 eV, and a correction of the energy for the cell's dipole. Structures, and every value that names no other method, are from r²SCAN+rVV10 on a shifted 2×2 k-mesh, at its own lattice constant. Structures, paths and vibrations are on quicker settings (450 eV, coarser grids and softer datasets), and the values under energies are single points at 500 eV. At each minimum and top the next lower total moment was tried too. So was the next higher, if the free guest and the empty sheet have that much, if moments were opposed, or if the gap for turning a spin was under 1.2 eV. Where a low-lying state had two or more unpaired electrons on separate atoms, one start with those opposed was tried as well. The values of HSE06+D3(BJ), rev-vdW-DF2, RPBE+D3(0) are single points at those structures, from r²SCAN+rVV10's lowest spin state and any of another total within 0.4 eV, and not their own minima or saddles. D3 is added by the library dftd3, with no three-body term. Each value under energies includes the change that r²SCAN+rVV10 gave on a shifted 4×4 k-mesh. The periodic cell is neutral, with one guest, and the sheet free-standing, with no substrate or field. Spin is collinear, with no spin–orbit coupling. Energies are static, with no zero-point or thermal terms, except where they say so.", "search": "The learned potential PET-MAD-S 1.6 proposed the structures: it dropped the atom on up to ten spots of each face (or of one, where they're alike) and put it at 16 random places in the sheet, all within 2.3 Å of the defect's middle, and relaxed 2 ways through, of which 1 had its minima relaxed in DFT. The minima and tops given here were then relaxed in r²SCAN+rVV10, with every atom free and the cell fixed, by our own optimiser. A hop's images were roughly relaxed across it, each with a spring to its proposed place, and its saddle was then converged with no spring. A saddle's order was tested only in the guest's own vibrations. The atom was also dropped into the widest channel in r²SCAN+rVV10 itself, and straight over the potential's best landing if that lay within the sheet and no other drop had reached it. The potential disfavours an unbonded atom, so DFT also tried it in the widest straight channel, which promised no lower way. The path is the lowest over all those hops, which may be joined through copies by symmetry. Hops that looked far lower than the highest weren't climbed. No path was tried on which the atom stays behind in place of one of the sheet's, or carries one away, so a lower route may exist.", "lab_check": "This kind missed its only measured barrier: r²SCAN+rVV10 gives 4.2 eV for H through flat graphene, four times the 1.0 eV that one lab infers for it (Sun et al., arXiv:1912.09220), perhaps of another process. H's binding to graphene is within 3% of a value inferred from its lifetime on graphite, and Si's bond in graphene's vacancy within 4% of its imaged length. Six of seven observed sites or moments are right. The exception is H on h-BN, which is seen on B in a thin film, and here rests unbonded. Nothing is checked for the chalcogenides, or for a barrier at a defect.", "known_errors": "The search can miss a lower path or minimum. Two random cases that were searched again, harder and from another seed, gave the same within 1 meV, which is too few to say how often. The cell's size is still untested for atoms. The other functionals are at the main one's lattice constant, so part of their spread is strain. In graphene and h-BN, RPBE gains about 0.8 eV for each Å by which the sheet's bonds lengthen in all, which can be most of a low barrier, and rev-vdW-DF2 a third of that. ", "definitions": "A minimum counts if the guest has pulled none of the sheet's atoms from its place and lies within 3.1 Å of the defect's axis, or else only where no other was found. A landing is the lowest such one that an atom dropped from that side relaxed into, which can lie within the sheet, or any lower one on the paths at over 0.5 Å from the middle on that side, if the way from there has the same top. A barrier is the path's top over that landing, so it leaves out the energy to get away again afterwards. The binding energy is the free atom's and the empty sheet's, less that of the deepest minimum that counts, which needn't lie on the path. A height is over the sheet's middle plane, as that lies about the atom. ", "empty_sheet": {"cell": "C70", "lattice_constant_A": 2.456, "faces_are_alike": true, "widest_straight_channel_radius_to_the_nuclei_A": 1.59, "buckling_A": 0.0, "cell_moment_muB": 0, "about": "It was relaxed from the lowest form that an earlier search, in our DFT code, had found from starts near the plain cut. One whose atoms have hopped to other sites could be lower."}, "free_atom_moment_muB": {"r²SCAN+rVV10": 1.0, "HSE06+D3(BJ)": 1.0, "rev-vdW-DF2": 1.0, "RPBE+D3(0)": 1.0}, "energies": {"barrier_from_above_eV": {"r²SCAN+rVV10": 2.67, "HSE06+D3(BJ)": 2.87, "rev-vdW-DF2": 2.72, "RPBE+D3(0)": 2.81}, "binding_energy_eV": {"r²SCAN+rVV10": 2.65, "HSE06+D3(BJ)": 2.76, "rev-vdW-DF2": 2.65, "RPBE+D3(0)": 2.49}, "top_over_the_free_atom_eV": {"r²SCAN+rVV10": 0.01, "HSE06+D3(BJ)": 0.1, "rev-vdW-DF2": 0.08, "RPBE+D3(0)": 0.32}, "deepest_minimum_over_half_a_molecule_of_H₂_eV": {"r²SCAN+rVV10": -0.33, "HSE06+D3(BJ)": -0.51, "rev-vdW-DF2": -0.22, "RPBE+D3(0)": -0.21}, "top_over_half_a_molecule_of_H₂_eV": {"r²SCAN+rVV10": 2.34, "HSE06+D3(BJ)": 2.36, "rev-vdW-DF2": 2.5, "RPBE+D3(0)": 2.61}, "deepest_minimum_over_an_adatom_on_the_perfect_sheet_eV": {"r²SCAN+rVV10": -1.8, "HSE06+D3(BJ)": -1.99, "rev-vdW-DF2": -1.7, "RPBE+D3(0)": -1.66}, "top_over_an_adatom_on_the_perfect_sheet_eV": {"r²SCAN+rVV10": 0.87, "HSE06+D3(BJ)": 0.87, "rev-vdW-DF2": 1.02, "RPBE+D3(0)": 1.15}}, "agreement": {"barrier_from_above": "The 4 functionals span 0.20 eV (7% of r²SCAN+rVV10's value), and agree on the sign.", "binding_energy": "The 4 functionals span 0.27 eV (10% of r²SCAN+rVV10's value), and agree on the sign.", "top_over_the_free_atom": "The 4 functionals span 0.31 eV (3100% of r²SCAN+rVV10's value), and agree on the sign."}, "the_guest's_vibrations_per_cm": {"about": "Harmonic, and negative where imaginary. The sheet is held still, so the top's lowest, which is taken as the one along the path, can be real. Those under about 100, or 200 for H, are within the noise.", "at_the_landing_from_above": [1050, 1158, 2816], "at_the_top": [-883, 1517, 2536]}, "what_zero_point_energy_would_add_to_the_barrier_eV": -0.06, "rates": {"about": "Passages a second of an atom at the upper landing, by harmonic transition-state theory with no tunnelling: the prefactor times exp(−barrier/kT). The prefactor has only the guest's own vibrations and zero-point energy, with the sheet held still and soft or imaginary modes taken as at least 50 cm⁻¹, so it's rough, by a factor of ten or more. It leaves out getting away on the far side, and the atom's leaving, pairing or etching the sheet by easier ways.", "at_25_C": {"log10_of_the_prefactor_per_s": 13.8, "log10_of_the_rate_per_s": {"r²SCAN+rVV10": -31.3, "HSE06+D3(BJ)": -34.7, "rev-vdW-DF2": -32.2, "RPBE+D3(0)": -33.7}, "spread_in_decades": 3.4}, "at_400_C": {"log10_of_the_prefactor_per_s": 13.5, "log10_of_the_rate_per_s": {"r²SCAN+rVV10": -6.5, "HSE06+D3(BJ)": -8.0, "rev-vdW-DF2": -6.8, "RPBE+D3(0)": -7.5}, "spread_in_decades": 1.5}}, "landing_from_above": {"height_A": 1.29, "nearest_neighbours_A": {"C": [1.11]}, "moment_in_the_guest's_paw_sphere_muB": 0.0, "guest_bader_charge_e": 0.1, "largest_move_of_a_sheet_atom_A": 0.32, "cell_moment_muB": 0}, "top_of_the_path": {"height_A": 0.0, "nearest_neighbours_A": {"C": [1.16, 1.27]}, "moment_in_the_guest's_paw_sphere_muB": 0.0, "guest_bader_charge_e": -0.07, "largest_move_of_a_sheet_atom_A": 0.41, "sheet_bonds_opened": ["C–C from 1.52 to 2.23 Å"], "cell_moment_muB": 0, "energy_of_deforming_the_sheet_alone_eV": 2.2}, "held_in_the_widest_channel": {"about": "In r²SCAN+rVV10 on the quicker settings, with the atom held at the height at which that is narrowest, and all else roughly relaxed on a spring. It needn't be a minimum or a saddle.", "over_the_free_atom_eV": 1.04}, "path": {"about": "From above to below, in r²SCAN+rVV10 on the quicker settings and the coarser mesh. Energies count from the landing from above, and the images' include the smearing's entropy. Images are only roughly relaxed, on springs, and can lie a few per cent over a saddle. Of two humps in a hop that mirror each other only one was climbed.", "steps": [{"minimum_eV": 0.0, "height_A": 1.29, "nearest_neighbours_A": {"C": [1.11]}}, {"hop": "climbed", "top_eV": 2.67, "images_height_A": [1.29, 1.24, 1.02, 0.6, 0.0, -0.59, -1.02, -1.24, -1.29], "images_eV": [0.0, 0.26, 1.06, 2.16, 2.67, 2.17, 1.05, 0.26, 0.0], "images_cell_moment_muB": [0.0, 0.0, 0.0, 0.0, 0.0, 0.0, 0.0, 0.0, 0.0]}, {"minimum_eV": 0.0, "height_A": -1.29, "nearest_neighbours_A": {"C": [1.11]}}], "crosses_this_far_from_the_axis_A": 1.8}, "structures": {"about": "Cartesian positions in Å, from r²SCAN+rVV10, of the guest and then of 24 of the sheet's atoms about its way.", "cell": [[14.737, 0.0, 0.0], [-7.368, 12.762, 0.0], [0.0, 0.0, 14.0]], "empty": ["C -1.27 3.60 0.00", "C -0.17 2.70 0.00", "C 2.36 -2.65 0.00", "C 2.42 -1.20 0.00", "C 2.42 1.20 0.00", "C 3.75 0.70 0.00", "C 1.12 3.37 0.00", "C 2.36 2.65 0.00", "C -4.78 -1.42 0.00", "C -4.78 1.42 0.00", "C -3.48 0.72 0.00", "C -2.48 -2.90 0.00", "C -1.27 -3.60 0.00", "C -3.48 -0.72 0.00", "C -2.25 -1.50 0.00", "C -2.25 1.50 0.00", "C -3.70 3.60 0.00", "C -2.48 2.90 0.00", "C -0.17 -2.70 0.00", "C 1.12 -3.37 0.00", "C 0.00 0.00 0.00", "C 1.49 0.00 0.00", "C -0.74 1.29 0.00", "C -0.74 -1.29 0.00"], "landing_from_above": ["H -0.73 1.27 1.42", "C -1.27 3.60 -0.02", "C -0.16 2.75 0.05", "C 2.37 -2.66 -0.04", "C 2.44 -1.22 -0.03", "C 2.42 1.20 0.02", "C 3.75 0.70 0.01", "C 1.12 3.39 0.04", "C 2.36 2.65 0.04", "C -4.77 -1.41 0.03", "C -4.79 1.42 0.01", "C -3.50 0.72 0.04", "C -2.48 -2.90 0.01", "C -1.27 -3.60 -0.01", "C -3.48 -0.72 0.04", "C -2.25 -1.50 0.02", "C -2.31 1.51 0.05", "C -3.71 3.60 -0.04", "C -2.49 2.90 -0.02", "C -0.17 -2.72 -0.03", "C 1.12 -3.38 -0.04", "C 0.04 -0.07 0.02", "C 1.49 -0.02 -0.01", "C -0.74 1.28 0.32", "C -0.73 -1.30 -0.01"], "top_of_the_path": ["H -1.56 0.94 0.00", "C -1.27 3.56 0.00", "C -0.12 2.70 0.00", "C 2.38 -2.67 0.00", "C 2.48 -1.23 0.00", "C 2.45 1.19 0.00", "C 3.77 0.69 0.00", "C 1.16 3.40 0.00", "C 2.38 2.65 0.00", "C -4.80 -1.43 0.00", "C -4.88 1.43 0.00", "C -3.64 0.70 0.00", "C -2.48 -2.87 0.00", "C -1.27 -3.58 0.00", "C -3.52 -0.73 0.00", "C -2.26 -1.47 0.00", "C -2.55 1.55 0.00", "C -3.74 3.62 0.00", "C -2.51 2.91 0.00", "C -0.16 -2.69 0.00", "C 1.13 -3.37 0.00", "C 0.13 -0.06 0.00", "C 1.58 -0.04 0.00", "C -0.34 1.30 0.00", "C -0.72 -1.28 0.00"]}, "run_times": ["r²SCAN+rVV10 relaxations of the perfect sheet's unit in VASP, at eight lattice constants (2 atoms): 292 s on 8 vCPUs (AMD EPYC).", "r²SCAN+rVV10 relaxation in VASP, with any trials of other spin states, 7 runs (70 to 71 atoms): 1,728 to 7,523 s each on 16 vCPUs (AMD EPYC, Intel Xeon).", "a search for resting places and paths, by the learned potential PET-MAD-S 1.6 (71 atoms): 145 s on 8 vCPUs (AMD EPYC).", "r²SCAN+rVV10 relaxation of one image across its path, in VASP, 8 runs (71 atoms): 806 to 1,910 s each on 16 vCPUs (AMD EPYC, Intel Xeon).", "r²SCAN+rVV10 search for a saddle in VASP, with the guest's vibrations and any trials of other spin states there (71 atoms): 2,969 s on 16 vCPUs (AMD EPYC).", "single points in VASP, with any trials of other spin states, by r²SCAN+rVV10, rev-vdW-DF2, RPBE+D3(0), 3 runs (70 to 71 atoms): 4,862 to 5,606 s each on 16 vCPUs (AMD EPYC).", "single points in VASP, with any trials of other spin states, by r²SCAN+rVV10, HSE06+D3(BJ), 3 runs (70 to 71 atoms): 5,901 to 6,984 s each on 32 vCPUs (AMD EPYC).", "single points in VASP, with any trials of other spin states, by r²SCAN+rVV10 (70 atoms): 1,988 s on 16 vCPUs (AMD EPYC).", "the guest's vibrations by finite differences, in r²SCAN+rVV10, in VASP (71 atoms): 834 s on 16 vCPUs (AMD EPYC).", "single points in VASP, with any trials of other spin states, by r²SCAN+rVV10, rev-vdW-DF2, RPBE+D3(0), 2 runs (1 to 2 atoms): 145 to 283 s each on 8 vCPUs (AMD EPYC, Intel Xeon).", "single points in VASP, with any trials of other spin states, by r²SCAN+rVV10, HSE06+D3(BJ), 2 runs (1 to 2 atoms): 103 to 165 s each on 8 vCPUs (AMD EPYC, Intel Xeon).", "single points in VASP, with any trials of other spin states, by r²SCAN+rVV10 (1 atoms): 94 s on 8 vCPUs (AMD EPYC).", "r²SCAN+rVV10 relaxation in VASP, with any trials of other spin states (2 atoms): 126 s on 8 vCPUs (AMD EPYC)."]}